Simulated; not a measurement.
{"formula": "Mn5GaS8", "space_group": "F-43m", "property": "optical response and colour of a metal", "method": {"name": "r²SCAN", "program": "dft", "known_error": "In our tests on 21 metals, its reflectance near 633 nm missed the measured one by 4 percentage points in the median, but by 19 to 28 in copper, TiN and AuAl₂, and in an earlier test by 38 in VN."}, "notes": ["The spectrum is that of independent particles, without local fields or spin–orbit coupling. The free electrons' damping isn't calculated, but taken as 0.1 eV. The transitions between bands are smeared by 0.1 eV, and their lifetimes, which would smooth peaks and dips, are left out.", "A reflectance is a flat surface's at normal incidence, and the colour is that of its mirror reflection in daylight. They and ε are means over polarisations. The film is free-standing and has that mean ε, and the sunlight is AM1.5G. The sphere is far smaller than the wavelength, and a value for a range is a mean over photon energy. The dip is the lowest clear local minimum from 390 to 750 nm, and its place is only rough.", "These are the figures of the magnetic order that is given, and can change much with that order. The plasma energy and colour can be far off if the moments are false.", "The lowest plasmon is taken as the first energy at which ε₁ rises through zero with an ε₂ under 2, or under 5 if that zero is sharp. The strongest peak of energy loss can lie far higher.", "The remaining notes are on the crystal's structure and ground state.", "Without a U, r²SCAN can turn an insulating sulfide or selenide with moments into a metal, as r²SCAN did GaV₄S₈ in our tests, though most such metals had no gap in HSE06 either.", "r²SCAN can give a metal moments that are too large, or that the real one lacks, and can choose the wrong order.", "r²SCAN's large moments on Mn made several metals' volumes over 5% too large in our tests."], "caution": "The crystal's structure or ground state is in some doubt; see the notes after the results.", "values": {"unscreened_plasma_energy_of_free_electrons_eV": 1.84, "lowest_plasmon_eV": 1.19, "interband_onset_eV": null, "width_of_clear_window_above_plasmon_eV": 0.0, "reflectance_percent": {"450 nm": 28, "550 nm": 27, "633 nm": 20, "650 nm": 26}, "permittivity_at_633_nm": {"ε1": 3.0, "ε2": 4.0}, "dip_in_reflectance": {"wavelength_nm": 620, "reflectance_percent": 16}, "interband_ε2": {"0.5 eV": 25, "0.75 eV": 22, "1 eV": 7.2, "1.25 eV": 1.8, "1.5 eV": 4.6, "2 eV": 2.7, "3 eV": 7.8, "5 eV": 7.3}, "colour_CIELAB": {"L*": 57, "a*": -9, "b*": -5, "C*": 10}, "sunlight_absorbed_by_an_opaque_piece_percent": 68, "daylight_through_a_10_nm_film_percent": 61, "absorption_of_a_small_sphere_in_water_um2_per_um3": {"400 to 700 nm": 11, "700 to 1350 nm": 11}, "mean_interband_ε2_from_800_to_2500_nm": 11}, "structure": {"cell": {"a": 10.184}, "sites": [["Mn", "4a", 0, 0, 0], ["Mn", "16e", 0.628, 0.628, 0.628], ["Ga", "4c", 0.25, 0.25, 0.25], ["S", "16e", 0.3818, 0.3818, 0.3818], ["S", "16e", 0.8668, 0.8668, 0.8668]], "relaxed_in": "r²SCAN", "starting_structure": "a calculated one from the Alexandria database"}, "ground_state": {"method": "r²SCAN", "program": "dft", "energy_above_hull_meV_per_atom": 32, "magnetic_order": "ferrimagnetic"}, "notes_on_the_results": {"notes": ["With the transitions between bands, the lowest plasmon lies at 1.19 eV, where the mean ε₁ rises through zero and ε₂, with the free electrons' part, is 2.2. With such a loss a zero counts only if its width is under a fifth of its energy, and this one's width is 0.12 eV, which depends on the assumed damping.", "Up to 8 eV, the mean ε₂ of the transitions between bands has local peaks of 6.5 at 1.8 eV, 8.2 at 3.1 eV, 7.4 at 5.0 eV and 5.5 at 6.6 eV. It is already over 1 at 0.3 eV, the lowest energy that is looked at, so no onset is given. It is over 1 at the plasmon, so no clear window, in which it would stay under 1, opens there.", "Between 0.5 and 5 eV, a small sphere of it in water absorbs with its most prominent peak at 1.12 eV, where its cross-section for each volume is 34 μm² per μm³ and ε is −2.6 + 3.3i. By 5 eV that cross-section has risen further, to 42. The sphere's plasmon needs ε₁ near −3.5 and a small ε₂.", "The remaining notes are on the crystal's structure and ground state.", "The Mn ions lie on a symmetry axis and, by a rough count from the net moment, may have their d level partly filled, and no run started from a Jahn–Teller distortion that alternates from ion to ion. So r²SCAN could have missed a gap that needs such a distortion, or an order of the orbitals or charges."]}, "run_times": {"this_property": ["r²SCAN single point with independent-particle optics (14 atoms, 7×7×7 k-mesh, 178 bands, k·p interpolation between the k-points, spin-polarised): 2.6 min on 4 vCPUs (AMD EPYC)."]}}